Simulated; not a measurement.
{"reaction": "SiMe3(vinyl) → SiHMe3 + C2H2", "what": "β-Hydride elimination from vinyl in trimethyl(vinyl)silane, in the gas", "ligands": {"Me": "methyl", "vinyl": "vinyl"}, "about": "Each species is calculated as one uncharged molecule in vacuum, in its lowest form found, whatever its form in a real solid, liquid or vapour. Molecules are chosen to fill series, and some have never been made.", "series": ["β-Hydride elimination from vinyl in MMe3(vinyl), in the gas", "β-Hydride elimination from X in SiMe3X, in the gas", "β-Hydride elimination from vinyl in Si(vinyl)Z3, in the gas"], "method": {"program": "The DFT code, in Gaussian basis sets, with all electrons and scalar relativity (X2C).", "structures": "Shapes, conformers and spins were searched with the learned potential OrbMol-v2. The lowest few of each spin were then relaxed in PBE0-D3(BJ), which also gave the harmonic vibrations. That used x2c-TZVPPall on C and H, and the energies' basis on other atoms.", "energies": "Single points on those structures, each with a search for lower electronic states, in x2c-TZVPPall (quadruple zeta from K on) with added diffuse functions, and with no counterpoise correction. Open shells are unrestricted, and so is a singlet where that lowers it. Each species has the spin that is lowest in ωB97M-V, which is the main method. ωB97M(2) is a double hybrid.", "CCSD(T)": "On restricted Hartree–Fock orbitals, in x2c-TZVPPall, plus MP2's change on going to x2c-QZVPPall with added diffuse functions. Hf to Hg instead have cc-pwCVTZ-PP and cc-pwCVQZ-PP, with core potentials. The valence is correlated, with any shells just under it, and the rest is frozen. It isn't extrapolated to a complete basis.", "thermal_terms": "An ideal gas at 1 bar, of rigid rotors with PBE0-D3(BJ)'s unscaled harmonic vibrations. The entropy of modes under about 100 cm⁻¹ is damped by Grimme's formula. Only one conformer counts, so entropies and free energies of floppy molecules are rough. All the methods share these terms, and the spin–orbit shift.", "charges_and_bond_orders": "Intrinsic charges and spin populations come from the DFT code's own form of intrinsic atomic orbitals, and bond orders are Wiberg–Mayer indices in similar orbitals.", "spin_orbit_coupling": "Only degenerate radicals' first-order lowering is counted, from their PBE0 orbitals, or for a free atom from the DFT code's built-in PBE atom."}, "check_against_measurements": "This kind of step is unchecked, as the check had no such case. On 16 measured enthalpies of reductive elimination (of H2, CH4, SiH4 or a halogen, mostly from groups 13 and 14), ωB97M-V is off by a mean of 11 kJ/mol (3.7%), and passes the marks that were set beforehand.", "check_of_the_search": "Of 139 random reactions that were searched again, with 2.5 times the effort and other random starts, 0 of 263 species and 2 of 32 saddles came out over 4 kJ/mol lower. The largest fall in a barrier was 41 kJ/mol (13%). The reaction enthalpies moved by a mean of 0.1 kJ/mol (0.04%). That leaves out 1 whose repeat hadn't ended.", "products_less_reactants": {"enthalpy_at_298_K_kJ_per_mol": {"ωB97M-V": 181.7, "PBE0-D3(BJ)": 200.8, "r²SCAN-D4": 191.9, "ωB97M(2)": 176.7, "CCSD(T)": 175.0}, "agreement": "The 5 values agree on its sign. They span 26 kJ/mol, or 14% of ωB97M-V's.", "its_parts_kJ_per_mol": {"ωB97M-V electronic energy": 197.9, "spin–orbit shift": 0.0, "PBE0-D3(BJ) zero-point energy": -19.2, "heating to 298 K": 2.9}, "PBE0-D3(BJ)_entropy_at_298_K_J_per_mol_K": 137, "ωB97M-V_Gibbs_energy_at_1_bar_kJ_per_mol": {"298 K": 141, "500 K": 112, "700 K": 83}, "D3(BJ)_dispersion's_part_of_PBE0's_value_kJ_per_mol": 10.9}, "barrier": {"path": "One step, in the reactant's spin, in which a hydrogen moves from the ligand's β carbon to the centre, through a four-membered ring. No other mechanism was searched, and one may be faster.", "search": "It's the lowest found in 16 tries with the learned potential OrbMol-v2, refined in PBE0-D3(BJ). Only the potential's own saddle, which lies close by, was followed downhill to both sides.", "check_against_measurements": "This reaction counts as unchecked, as the check had too few cases like it. A check on 9 measured activation energies (of β-hydride elimination from alkyls of B, Al and Ga, and of the decay of SiH4, Si2H6 and GeH4) missed its marks, as only 5 gave a saddle in PBE0. With ωB97M-V added for such saddles, 9 of the same cases give one, and ωB97M-V is off by a mean of 10 kJ/mol (6.3%), and most on Si2H6, whose saddle lies under its products. Its changes between like molecules are 83% off, and too few are clear for a verdict.", "from_the_separate_reactants_to_the_saddle_without_tunnelling": {"enthalpy_at_298_K_kJ_per_mol": {"ωB97M-V": 367.6, "PBE0-D3(BJ)": 360.7, "r²SCAN-D4": 347.0, "ωB97M(2)": 372.0, "CCSD(T)": 370.4}, "agreement": "The 5 values agree on its sign. They span 25 kJ/mol, or 7% of ωB97M-V's.", "its_parts_kJ_per_mol": {"ωB97M-V electronic energy": 384.7, "spin–orbit shift": 0.0, "PBE0-D3(BJ) zero-point energy": -17.1, "heating to 298 K": 0.1}, "PBE0-D3(BJ)_entropy_at_298_K_J_per_mol_K": 7, "ωB97M-V_Gibbs_energy_at_1_bar_kJ_per_mol": {"298 K": 366, "500 K": 364, "700 K": 363}, "D3(BJ)_dispersion's_part_of_PBE0's_value_kJ_per_mol": -0.7}, "saddle_in_PBE0-D3(BJ)": {"imaginary_wavenumber_cm⁻¹": 585, "breaking": [{"bond": "C–H", "length_Å": 1.281, "order": 0.51}, {"bond": "Si–C", "length_Å": 3.088, "order": 0.16}], "forming": [{"bond": "Si–H", "length_Å": 1.677, "order": 0.37}], "moving_hydrogen's_intrinsic_charge_e": 0.05, "centre's_intrinsic_charge_e": 1.17, "atoms_Å": "Si 0.000 0.000 0.000; C 1.798 -0.241 -0.409; H 2.312 -0.779 0.387; H 2.276 0.733 -0.552; H 1.917 -0.806 -1.336; C -0.346 0.669 1.697; H -0.232 1.756 1.691; H 0.331 0.248 2.440; H -1.370 0.443 2.001; C -0.806 1.052 -1.328; H -1.865 1.216 -1.122; H -0.718 0.585 -2.310; H -0.314 2.029 -1.378; C -0.348 -2.251 0.328; C -0.441 -2.621 1.573; H 0.097 -2.711 -0.545; H -1.049 -1.298 -0.163; H -0.945 -1.993 2.304"}}, "rates": {"method": "Transition-state theory for this one path, with no tunnelling or recrossing. It's capped where the step or its reverse would outrun the collisions of hard spheres 5 Å across. It's the forward rate alone, in the high-pressure limit, so a small molecule at a reactor's pressure can be far slower, and a surface far faster. The rates aren't checked against measurements, and an error of 10 kJ/mol changes one 8-fold at 300 °C. The methods share their entropies, whose error can be tenfold too, and isn't in the spread.", "200 °C": {"log10_of_the_rate_per_s": {"ωB97M-V": -27.2, "PBE0-D3(BJ)": -26.5, "r²SCAN-D4": -25.0, "ωB97M(2)": -27.7, "CCSD(T)": -27.5}, "spread_across_methods_in_powers_of_ten": 2.8, "in_ωB97M-V": {"set_by": "the saddle", "ΔH_kJ_per_mol": 368, "log10_of_the_prefactor_of_exp(−ΔH/RT)_per_s": 13.3}}, "300 °C": {"log10_of_the_rate_per_s": {"ωB97M-V": -20.1, "PBE0-D3(BJ)": -19.5, "r²SCAN-D4": -18.2, "ωB97M(2)": -20.5, "CCSD(T)": -20.3}, "spread_across_methods_in_powers_of_ten": 2.3, "in_ωB97M-V": {"set_by": "the saddle", "ΔH_kJ_per_mol": 368, "log10_of_the_prefactor_of_exp(−ΔH/RT)_per_s": 13.4}}, "400 °C": {"log10_of_the_rate_per_s": {"ωB97M-V": -15.0, "PBE0-D3(BJ)": -14.5, "r²SCAN-D4": -13.4, "ωB97M(2)": -15.4, "CCSD(T)": -15.3}, "spread_across_methods_in_powers_of_ten": 1.9, "in_ωB97M-V": {"set_by": "the saddle", "ΔH_kJ_per_mol": 367, "log10_of_the_prefactor_of_exp(−ΔH/RT)_per_s": 13.5}}}, "species": [{"species": "SiMe3(vinyl)", "name": "trimethyl(vinyl)silane", "formula": "C5H12Si", "spin": "singlet", "starts_relaxed": {"by the learned potential": 32, "by DFT, until clearly higher": 2}, "in_PBE0-D3(BJ)": {"bonds_to_the_centre": [{"ligand": "Me", "count": 3, "distances_Å": {"Si–C": 1.875}, "bond_order": 0.89, "relaxed_force_constant_N_per_m": 282, "ligand's_intrinsic_charge_e": -0.29}, {"ligand": "vinyl", "count": 1, "distances_Å": {"Si–C": 1.869}, "bond_order": 0.87, "relaxed_force_constant_N_per_m": 291, "ligand's_intrinsic_charge_e": -0.3}], "angles_degrees": {"C–Si–C": [109, 110]}, "centre's_charge_e": {"intrinsic": 1.18, "Bader": 2.85}, "dipole_moment_D": 0.17, "highest_filled_level_eV": -7.61, "orbital_gap_eV": 7.38, "zero_point_energy_kJ_per_mol": 402.2, "entropy_at_298_K_J_per_mol_K": 394, "strongest_harmonic_infrared_bands_[cm⁻¹,km/mol]": [[856, 162], [874, 153], [996, 35], [1270, 81], [3130, 76]], "atoms_Å": "Si 0.000 0.000 0.000; C 1.720 -0.355 -0.656; H 2.329 -0.864 0.095; H 2.233 0.570 -0.930; H 1.678 -0.994 -1.541; C 0.130 1.110 1.506; H 0.708 0.629 2.299; H -0.858 1.343 1.907; H 0.626 2.051 1.256; C -1.034 0.830 -1.322; H -2.041 1.050 -0.962; H -1.121 0.203 -2.213; H -0.575 1.774 -1.625; C -1.933 -2.088 -0.006; C -0.800 -1.612 0.504; H -2.483 -1.552 -0.774; H -2.365 -3.031 0.314; H -0.309 -2.211 1.271"}}, {"species": "SiHMe3", "name": "trimethylsilane", "formula": "C3H10Si", "spin": "singlet", "starts_relaxed": {"by the learned potential": 16, "by DFT, until clearly higher": 1}, "in_PBE0-D3(BJ)": {"bonds_to_the_centre": [{"ligand": "H", "count": 1, "distances_Å": {"Si–H": 1.493}, "bond_order": 0.92, "relaxed_force_constant_N_per_m": 271, "ligand's_intrinsic_charge_e": -0.16}, {"ligand": "Me", "count": 3, "distances_Å": {"Si–C": 1.873}, "bond_order": 0.91, "relaxed_force_constant_N_per_m": 285, "ligand's_intrinsic_charge_e": -0.29}], "angles_degrees": {"C–Si–C": [110], "C–Si–H": [109]}, "centre's_charge_e": {"intrinsic": 1.03, "Bader": 2.81}, "dipole_moment_D": 0.59, "highest_filled_level_eV": -8.54, "orbital_gap_eV": 8.36, "zero_point_energy_kJ_per_mol": 311.5, "entropy_at_298_K_J_per_mol_K": 331, "strongest_harmonic_infrared_bands_[cm⁻¹,km/mol]": [[868, 61], [911, 317], [1273, 77], [2176, 158], [3130, 58]], "atoms_Å": "Si 0.000 0.000 0.000; H -1.474 -0.203 0.126; C 0.868 -1.176 1.171; H 0.572 -0.993 2.206; H 1.953 -1.056 1.107; H 0.632 -2.216 0.934; C 0.400 1.775 0.447; H 0.096 2.003 1.471; H -0.112 2.474 -0.218; H 1.474 1.962 0.366; C 0.504 -0.354 -1.769; H -0.006 0.313 -2.466; H 1.581 -0.216 -1.899; H 0.263 -1.381 -2.051"}}, {"species": "C2H2", "name": "acetylene", "formula": "C2H2", "smiles": "C#C", "spin": "singlet"}], "run_times": ["search over shapes, conformers and spins, with the learned potential OrbMol-v2, 3 runs (4 to 18 atoms): 14 to 53 s each on 4 vCPUs (AMD EPYC).", "PBE0-D3(BJ) relaxations and vibrations, in the DFT code (18 atoms): 67 s on 8 vCPUs (AMD EPYC).", "single points in four functionals, with PBE0's charges and bond orders, in the DFT code, 2 runs (18 atoms): 81 to 86 s each on 8 vCPUs (AMD EPYC).", "PBE0-D3(BJ) relaxations and vibrations, in the DFT code, 2 runs (4 to 14 atoms): 8 to 23 s each on 4 vCPUs (AMD EPYC).", "single points in four functionals, with PBE0's charges and bond orders, in the DFT code, 2 runs (4 to 14 atoms): 18 to 48 s each on 4 vCPUs (AMD EPYC).", "CCSD(T) in a triple-zeta basis, and MP2 in a quadruple-zeta one, in the DFT code, 3 runs (14 to 18 atoms): 14 to 134 s each on 16 vCPUs (AMD EPYC).", "CCSD(T) in a triple-zeta basis, and MP2 in a quadruple-zeta one, in the DFT code (4 atoms): 8 s on 4 vCPUs (AMD EPYC).", "search for the saddle point, with the learned potential OrbMol-v2 (18 atoms): 309 s on 4 vCPUs (AMD EPYC).", "PBE0-D3(BJ) saddle search and vibrations, in the DFT code (18 atoms): 60 s on 8 vCPUs (AMD EPYC)."]}